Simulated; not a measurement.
{"formula": "Ba3ThSe5S2", "space_group": "Imm2", "property": "point defect", "of": {"defect": "interstitial H"}, "method": {"name": "HSE06 supercell at one k-point, with the atoms held where r²SCAN+rVV10 left them after a search in PBEsol, and corrected for its size", "program": "VASP 6.6.1, with our DFT code for the band gap and the permittivities, and pydefect 0.10.1 for the correction", "known_error": "Hydrogen's levels were 0.09 eV from measured ones on average in eight semiconductors."}, "notes": ["Charges from +1 to −1 were calculated, in a supercell of 55 atoms whose images lie 11.7 Å apart. There, at one mean-value k-point, away from Γ, VASP relaxed twelve defect structures with PBEsol, and then, with r²SCAN+rVV10, the best at each charge that the defect held. A relaxation stops, often at its first step in the second functional, once it is predicted to gain under 4 meV more in the first or 8 meV in the second, and that gain is counted. One that runs out of steps may have up to 50 meV left. The size correction (after Kumagai and Oba) uses a static permittivity of 10.3 to 13.3 by axis.", "Only its likeliest places were calculated, so a lower one may have been missed. Only the nearest neighbours are listed, so longer bonds may be left out.", "The remaining notes are on the crystal's structure and ground state.", "The gap in r²SCAN+rVV10 is typically 20 to 30% too narrow, by our tests."], "caution": "Some of these results are doubtful; see the notes after them.", "values": {"host_band_gap_eV": 2.48, "stable_charges": [1, -1], "transition_levels": [{"charges": "+1/-1", "above_valence_band_eV": 0.93, "below_conduction_band_eV": 1.55}]}, "structure": {"cell": {"a": 5.818, "b": 12.45, "c": 9.342}, "sites": [["Ba", "2a", 0, 0, 0], ["Ba", "4d", 0, 0.2625, 0.2986], ["Th", "2b", 0, 0.5, 0.92], ["Se", "2a", 0, 0, 0.3603], ["Se", "4d", 0, 0.2652, 0.9537], ["Se", "4d", 0, 0.4046, 0.6177], ["S", "4c", 0.3196, 0, 0.7088]], "relaxed_in": "r²SCAN+rVV10", "starting_structure": "a calculated one, made by putting other elements into a structure from the Materials Project or the Crystallography Open Database and relaxing it with the learned potential PET-OMat"}, "ground_state": {"method": "r²SCAN+rVV10", "program": "our DFT code", "energy_above_hull_meV_per_atom": 33, "magnetic_order": "none"}, "notes_on_the_results": {"notes": ["VASP then ran HSE06 on four of the defect's structures and on the perfect cell, with the atoms held. Those are the states that were stable in r²SCAN or might become so, and the hybrid hasn't tested any other charge. The valence-band top is the perfect cell's highest level, moved by r²SCAN's step from its k-point to the true top, and the gap of 2.5 eV is HSE06's by our DFT code. These values leave out spin–orbit coupling, which narrows the ground state's gap by 0.05 eV.", "As the Fermi level rises through the gap, the defect's charge goes from +1 to −1. (+1/−1) lies 0.93 eV above the valence-band top and 1.55 eV below the conduction-band bottom. It takes more than one electron at once (negative U), and there the charge 0 lies 0.29 eV higher.", "Counting from the valence-band top, the study from r²SCAN+rVV10's energies, in the same gap, has (+1/−1) at 0.78 eV.", "At a charge of +1, it has 1 Se at 1.51 Å. At a charge of −1, it has 1 S at 1.37 Å.", "HSE06 often makes so wide a gap too narrow, by a few tenths of an eV or, in the widest, by over 2 eV, so levels may lie further from one edge or both than is given, and one just inside the true gap may be missed."]}, "run_times": {"this_property": ["Our DFT code, r²SCAN single point, 2 runs (11 atoms): 14 s (32 k-points) and 29 s (135 k-points) on 4 vCPUs (Intel Xeon).", "Our DFT code, r²SCAN single point with band energies, 4 runs (11 atoms): from 14 s (32 k-points, bands at 17 k-points) to 38 s (32 k-points, bands at 57 k-points) on 4 vCPUs, summing to 93 s.", "Our DFT code, HSE06 single point with band energies (11 atoms, 32 k-points, bands at 2 k-points): 1.9 min on 16 vCPUs (Intel Xeon).", "Our DFT code, r²SCAN DFPT Γ-point phonons, permittivity and Born charges with their ground state (11 atoms, 45 k-points, further k-points of its own for the field's response): 35 s on 16 vCPUs (AMD EPYC).", "pydefect, finite-size charge corrections, 25 runs: 2 to 3 s each on 4 vCPUs, summing to 52 s.", "Its runs, timed or not, include those on the perfect crystal, and the semilocal search for the defect's structures."]}}